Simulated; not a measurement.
{"material": "amorphous SiO₂/largely crystalline HfO₂ with an oxide layer of 50% Po and 50% Th", "family": "dipole layers between amorphous silica and largely crystalline hafnia", "design": {"dopant": "Th", "codopant": "Po", "share": 50}, "added_cations_1e14_per_cm2": {"Po": 3.63, "Th": 3.63}, "method": "Learned potentials made this structure. NEP89 quenched the two films, and PET-MAD relaxed them, and then, with every mass set to 25 u, melted the middle of the stack at 5000 K, held it at 3200 K for 4.5 ps, cooled it to 1400 K in 9 ps and then to 100 K, and relaxed it. r²SCAN at 500 eV (PAW, Γ point, dipole correction) then relaxed it for up to 12 steps, towards 0.12 eV/Å. Atoms tagged 0 stayed where the potentials put them, and those tagged 2 moved as one body. The undoped stacks' and crystalline oxides' values were calculated beforehand in the DFT code, with the same PAW files. A threshold shift is the vacuum step of a blank, which is the same stack with a layer of HfO₂, less this stack's.", "check_against_measurements": "This method missed its check: for six elements, differences between mean shifts were 0.32 V off, where 0.25 was allowed and predicting no change gives 0.44. That supports a large change's direction, and not its size. The other quantities are unchecked. No measured shift was compared for Po. No measured shift was compared for Th.", "limits": "There is no silicon channel, gate metal or fixed charge, and the layer was put at the interface by hand. The potentials have no explicit long-range electrostatics. PET-MAD's energies favour large dipoles more than r²SCAN's do, so it probably exaggerates differences between layers. The slab's free faces can set its gap. The melt's height is fixed by an assumed volume for each oxide, which the added thickness mostly repeats.", "note": "This is one small glass. Its step scatters from glass to glass by 0.6 to 1.2 V, depending on the layer, so only the mean of many is a prediction. A state's shares are as the DFT code divides it among the atoms, and another division would give other shares.", "zero_of_the_shifts": "The blank only adds HfO₂ to HfO₂, which should shift nothing, yet its vacuum step lies 0.26 ± 0.05 V from that of the stack with no layer, for an unknown cause. So the zero of these shifts is unsure by about that much, and those from the blank were mostly more negative than the measured ones.", "threshold_shift_of_all_cells_V": {"mean": -0.834, "standard_error": 0.07, "cells": 127, "mean_from_the_stack_with_no_layer": -0.569}, "r2SCAN": {"vacuum_step_hafnia_less_silica_eV": -0.314, "slab_gap_eV": 3.273, "highest_filled_state_shares": {"Si": 0.0, "O": 0.89, "Hf": 0.02, "Th": 0.04, "Po": 0.05}, "lowest_empty_state_shares": {"Si": 0.02, "O": 0.48, "Hf": 0.01, "Th": 0.02, "Po": 0.47}, "threshold_shift_V": -1.302, "largest_force_left_eV_per_angstrom": 0.347, "dopants": {"Po": {"effective_coordination_number": 3.4, "oxygen_bond_angstrom": 2.065, "share_of_its_oxygens_on_Si": 0.08, "share_of_its_oxygens_on_Hf": 0.38}, "Th": {"effective_coordination_number": 5.78, "oxygen_bond_angstrom": 2.346, "share_of_its_oxygens_on_Si": 0.1, "share_of_its_oxygens_on_Hf": 0.67}}, "Si_O_Si_bridges": 44, "oxygens_on_one_Si": 8, "O_O_bonds": 0}, "structure_from_the_learned_potentials": {"cell_angstrom": [10.5, 10.5, 30.0], "elements": "Si O Si O O O O O O Si O O O O Si Si O Si O Si O O O O Si O Si Si O O Si O O Si Si Si O O O Si O Si O O O Si Si Si Si O O O O O O O O O O O Si Si O O Si O O Si O O O O Hf O O O O O O O O O O O Hf Hf Hf O Hf O O O O O Hf Hf O O Hf O Hf O O O Hf O O O O Hf Hf O O Hf O O O O Hf Hf O O Hf Hf O O Hf O O Hf O O O Hf Hf O O O Hf O Hf O Hf O O O O O Th O O O O O O O O O Po Po Th O O Th Po Po O Th", "tags": "111010101100101011100001100001100000100110101101111001101110001000011100111121222112111212221112212122221211222122212111211211122111122112212222111111111111111111111111", "positions_angstrom": [[1.899, 2.0, 17.624], [10.282, 0.968, 10.415], [2.573, 8.713, 11.707], [9.895, 1.526, 6.338], [6.154, 2.608, 12.426], [2.95, 8.216, 5.616], [3.732, 8.277, 12.758], [3.954, 6.67, 9.041], [0.725, 1.613, 12.81], [9.897, 0.989, 12.026], [7.539, 0.433, 5.57], [5.524, 9.154, 5.541], [1.386, 7.606, 11.888], [8.316, 4.594, 7.982], [6.226, 9.781, 11.032], [4.426, 3.384, 8.864], [3.554, 1.945, 12.669], [7.244, 4.446, 9.174], [2.026, 2.098, 10.631], [0.412, 2.685, 6.881], [1.203, 8.597, 7.527], [1.874, 0.763, 8.506], [1.94, 2.366, 6.465], [7.419, 5.759, 10.141], [8.311, 5.93, 11.516], [10.326, 4.081, 6.316], [7.068, 9.426, 6.011], [8.041, 10.284, 8.611], [0.317, 2.795, 8.51], [5.177, 0.547, 11.041], [2.137, 1.348, 12.07], [9.375, 7.399, 7.562], [2.1, 6.208, 7.11], [9.219, 7.242, 5.944], [4.06, 9.236, 6.271], [2.875, 1.327, 7.316], [9.49, 10.032, 12.526], [3.12, 4.274, 8.536], [8.546, 5.795, 5.619], [7.59, 3.093, 11.819], [7.904, 7.253, 12.286], [1.636, 7.568, 6.338], [5.515, 8.536, 10.216], [5.764, 4.244, 8.511], [7.531, 3.203, 10.198], [4.869, 2.027, 11.637], [8.265, 1.59, 6.447], [4.226, 8.246, 9.274], [0.568, 6.85, 10.688], [4.544, 3.035, 10.432], [7.542, 10.172, 10.138], [0.289, 7.352, 5.411], [3.415, 0.221, 6.272], [9.908, 5.885, 11.233], [2.962, 8.769, 10.14], [9.588, 9.929, 8.275], [7.948, 4.578, 12.417], [6.566, 9.403, 12.551], [8.688, 2.029, 12.255], [7.849, 1.303, 8.025], [10.303, 8.498, 8.325], [2.657, 5.803, 8.585], [1.523, 5.982, 9.722], [7.112, 9.356, 7.643], [8.732, 4.411, 6.438], [4.313, 8.902, 7.822], [8.168, 8.371, 5.41], [0.937, 1.656, 9.5], [2.212, 10.228, 12.09], [10.416, 8.07, 9.858], [4.19, 2.051, 7.961], [7.878, 3.098, 5.945], [4.33, 10.088, 18.488], [5.413, 7.381, 14.876], [0.773, 5.959, 20.873], [0.558, 4.438, 16.594], [0.749, 4.406, 24.589], [2.396, 5.946, 18.733], [4.251, 4.406, 24.589], [0.75, 9.655, 24.59], [9.502, 1.997, 22.58], [4.173, 0.764, 20.895], [1.666, 3.151, 18.821], [7.751, 9.654, 24.589], [7.478, 10.23, 19.359], [7.763, 4.828, 19.127], [6.161, 7.375, 20.449], [4.252, 9.655, 24.589], [2.432, 7.231, 20.357], [6.002, 9.972, 22.77], [5.999, 1.999, 22.58], [9.502, 9.972, 22.769], [9.502, 6.421, 18.871], [7.748, 0.84, 21.012], [0.603, 5.027, 18.494], [2.5, 8.504, 24.16], [4.248, 7.215, 24.527], [9.584, 2.495, 14.998], [9.502, 3.255, 24.162], [0.87, 8.535, 20.37], [4.251, 5.84, 23.059], [7.753, 4.406, 24.59], [7.753, 7.213, 24.53], [4.252, 1.965, 24.536], [9.752, 7.494, 20.546], [2.501, 4.724, 22.771], [6.417, 6.518, 18.629], [0.286, 7.401, 16.919], [9.502, 4.719, 22.767], [6.001, 3.255, 24.163], [9.502, 8.504, 24.161], [0.69, 1.339, 20.886], [0.751, 7.213, 24.534], [4.252, 0.593, 23.064], [2.495, 7.25, 22.576], [2.86, 8.985, 16.161], [0.752, 1.964, 24.535], [2.904, 2.576, 16.491], [8.345, 8.829, 13.624], [5.426, 2.67, 17.099], [2.503, 2.002, 22.582], [5.715, 9.208, 19.72], [9.342, 2.182, 20.419], [2.501, 3.257, 24.164], [5.854, 1.117, 18.851], [0.795, 4.645, 13.945], [2.614, 2.027, 20.468], [6.002, 4.722, 22.772], [6.002, 7.248, 22.578], [5.808, 2.427, 20.468], [8.062, 8.588, 20.391], [7.722, 6.044, 20.898], [2.621, 6.291, 15.744], [7.752, 0.59, 23.062], [0.751, 5.842, 23.06], [4.081, 3.363, 20.555], [9.663, 3.891, 19.364], [7.751, 1.963, 24.532], [0.753, 0.592, 23.063], [8.239, 5.094, 17.095], [7.753, 5.839, 23.06], [9.504, 7.248, 22.578], [6.001, 8.505, 24.16], [2.502, 9.976, 22.772], [4.057, 5.234, 13.311], [8.776, 1.263, 18.745], [7.248, 9.715, 15.131], [6.091, 3.686, 18.712], [4.156, 6.64, 17.291], [4.337, 6.522, 20.879], [4.653, 4.52, 16.406], [7.609, 3.372, 20.67], [7.052, 2.229, 16.262], [3.39, 8.347, 18.928], [2.801, 0.983, 18.62], [5.336, 8.758, 17.069], [9.942, 9.515, 15.219], [0.591, 1.277, 17.114], [9.589, 4.466, 15.088], [5.208, 6.812, 12.936], [8.415, 7.385, 16.879], [8.276, 9.451, 17.713], [8.765, 7.186, 14.749], [2.724, 4.252, 14.913], [1.196, 8.156, 15.311], [5.112, 9.659, 15.245], [4.733, 0.676, 16.653], [8.999, 0.864, 16.385]]}, "structure_after_r2SCAN": {"cell_angstrom": [10.5, 10.5, 30.0], "elements": "Si O Si O O O O O O Si O O O O Si Si O Si O Si O O O O Si O Si Si O O Si O O Si Si Si O O O Si O Si O O O Si Si Si Si O O O O O O O O O O O Si Si O O Si O O Si O O O O Hf O O O O O O O O O O O Hf Hf Hf O Hf O O O O O Hf Hf O O Hf O Hf O O O Hf O O O O Hf Hf O O Hf O O O O Hf Hf O O Hf Hf O O Hf O O Hf O O O Hf Hf O O O Hf O Hf O Hf O O O O O Th O O O O O O O O O Po Po Th O O Th Po Po O Th", "tags": "111010101100101011100001100001100000100110101101111001101110001000011100111121222112111212221112212122221211222122212111211211122111122112212222111111111111111111111111", "positions_angstrom": [[1.991, 2.356, 17.594], [10.297, 0.971, 10.433], [2.558, 8.732, 11.681], [9.895, 1.526, 6.338], [6.166, 2.61, 12.411], [2.95, 8.216, 5.616], [3.742, 8.308, 12.696], [3.954, 6.67, 9.041], [0.756, 1.682, 12.802], [9.927, 1.04, 12.05], [7.539, 0.433, 5.57], [5.524, 9.154, 5.541], [1.391, 7.607, 11.866], [8.316, 4.594, 7.982], [6.216, 9.811, 10.989], [4.426, 3.384, 8.864], [3.59, 1.9, 12.637], [7.24, 4.454, 9.169], [2.042, 2.113, 10.62], [0.412, 2.685, 6.881], [1.203, 8.597, 7.527], [1.874, 0.763, 8.506], [1.94, 2.366, 6.465], [7.404, 5.782, 10.106], [8.304, 5.958, 11.473], [10.326, 4.081, 6.316], [7.068, 9.426, 6.011], [8.041, 10.284, 8.611], [0.317, 2.795, 8.51], [5.185, 0.58, 10.958], [2.154, 1.358, 12.062], [9.375, 7.399, 7.562], [2.1, 6.208, 7.11], [9.219, 7.242, 5.944], [4.06, 9.236, 6.271], [2.875, 1.327, 7.316], [9.531, 10.106, 12.629], [3.12, 4.274, 8.536], [8.546, 5.795, 5.619], [7.596, 3.126, 11.818], [7.898, 7.304, 12.202], [1.636, 7.568, 6.338], [5.507, 8.555, 10.194], [5.764, 4.244, 8.511], [7.535, 3.221, 10.194], [4.882, 2.034, 11.615], [8.265, 1.59, 6.447], [4.211, 8.249, 9.27], [0.569, 6.847, 10.685], [4.547, 3.069, 10.435], [7.56, 10.17, 10.134], [0.289, 7.352, 5.411], [3.415, 0.221, 6.272], [9.899, 5.876, 11.199], [2.942, 8.788, 10.111], [9.588, 9.929, 8.275], [7.921, 4.627, 12.39], [6.542, 9.457, 12.507], [8.708, 2.072, 12.237], [7.849, 1.303, 8.025], [10.303, 8.498, 8.325], [2.657, 5.803, 8.585], [1.52, 5.98, 9.714], [7.112, 9.356, 7.643], [8.732, 4.411, 6.438], [4.313, 8.902, 7.822], [8.168, 8.371, 5.41], [0.944, 1.662, 9.506], [2.153, 10.236, 12.069], [10.417, 8.07, 9.854], [4.19, 2.051, 7.961], [7.878, 3.098, 5.945], [4.267, 10.357, 18.258], [5.651, 7.515, 14.585], [0.691, 6.654, 20.958], [0.678, 4.657, 16.481], [0.734, 5.092, 24.582], [2.265, 6.322, 18.837], [4.236, 5.093, 24.582], [0.735, 10.342, 24.583], [9.487, 2.683, 22.573], [4.238, 1.46, 20.956], [1.728, 3.564, 18.693], [7.735, 10.341, 24.582], [7.426, 10.808, 19.339], [7.831, 5.349, 19.156], [6.2, 7.953, 20.467], [4.237, 10.341, 24.582], [2.342, 7.776, 20.35], [5.986, 10.659, 22.763], [5.984, 2.686, 22.573], [9.487, 10.658, 22.762], [9.403, 7.018, 18.918], [7.698, 1.456, 20.972], [0.467, 5.619, 18.234], [2.485, 9.191, 24.153], [4.232, 7.901, 24.52], [9.679, 2.779, 14.911], [9.486, 3.942, 24.155], [0.842, 9.129, 20.228], [4.236, 6.526, 23.052], [7.738, 5.092, 24.583], [7.738, 7.9, 24.523], [4.237, 2.652, 24.53], [9.721, 8.131, 20.546], [2.485, 5.41, 22.764], [6.498, 6.99, 18.638], [0.346, 7.432, 16.957], [9.487, 5.406, 22.76], [5.986, 3.941, 24.156], [9.487, 9.19, 24.154], [0.696, 1.917, 20.882], [0.736, 7.9, 24.527], [4.237, 1.279, 23.057], [2.48, 7.937, 22.569], [2.681, 9.624, 15.887], [0.737, 2.651, 24.528], [3.03, 2.81, 16.424], [8.285, 8.866, 13.579], [5.523, 2.918, 17.073], [2.488, 2.689, 22.575], [5.671, 9.676, 19.524], [9.363, 2.734, 20.395], [2.486, 3.943, 24.157], [5.787, 1.626, 18.796], [0.847, 5.09, 13.916], [2.632, 2.591, 20.418], [5.987, 5.409, 22.765], [5.987, 7.934, 22.571], [5.781, 2.99, 20.428], [7.978, 9.216, 20.469], [7.722, 6.633, 20.915], [2.84, 6.682, 15.927], [7.737, 1.276, 23.055], [0.735, 6.528, 23.053], [4.077, 3.971, 20.375], [9.755, 4.452, 19.392], [7.736, 2.65, 24.525], [0.737, 1.278, 23.056], [8.596, 5.505, 17.146], [7.738, 6.525, 23.053], [9.489, 7.934, 22.571], [5.986, 9.191, 24.153], [2.487, 10.662, 22.766], [4.124, 5.318, 13.289], [8.833, 1.746, 18.72], [7.241, 9.74, 15.113], [6.164, 4.187, 18.594], [4.287, 6.614, 17.678], [4.337, 7.127, 20.78], [4.702, 4.77, 16.401], [7.623, 3.943, 20.63], [7.167, 2.542, 16.264], [3.282, 8.729, 18.79], [2.88, 1.36, 18.625], [5.161, 8.752, 16.922], [9.938, 9.567, 15.475], [0.692, 1.602, 17.081], [9.656, 4.752, 15.038], [5.238, 6.864, 12.779], [8.458, 7.85, 16.82], [8.201, 9.911, 17.727], [8.815, 7.309, 14.698], [2.751, 4.633, 14.995], [1.258, 8.342, 15.363], [5.114, 9.698, 15.153], [4.947, 0.797, 16.514], [9.139, 1.203, 16.403]]}, "run_times": ["melt and quench of 2 cells with the learned potential PET-MAD, 64 runs (168 atoms): 4,283 to 6,099 s each on 4 vCPUs (AMD EPYC).", "r²SCAN relaxation, 128 runs (168 atoms): 510 to 3,477 s each on 16 vCPUs (AMD EPYC, Intel Xeon).", "HSE06 single point, 4 runs (168 atoms): 760 to 1,526 s each on 16 vCPUs (AMD EPYC, Intel Xeon)."]}